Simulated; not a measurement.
{"formula": "Cu2Ag5", "space_group": "C2/m", "property": "Bader charges", "method": {"name": "r²SCAN, with Bader's analysis of the density", "program": "our DFT code", "known_error": "In our tests on over 100 crystals, our DFT code's and VASP's mean charges of an element differed by 0.01 e in the median, and by about 0.3 e at most, in perchlorates, where our DFT code's match a calculation with all the electrons."}, "notes": ["Sites are numbered by element in the order of the structure's list, and are given only where an element's atoms differ by 0.05 e or more.", "A Bader charge is not an oxidation state: in a salt it's usually smaller, and in an alloy it also counts how the atoms share the space.", "Our own script averages the atoms' charges, and gives any maximum of the density on a bond between two like atoms of a non-metal or metalloid to those atoms.", "Electrons between the atoms, as in an electride, count as an atom's unless the density has a maximum there."], "caution": "The crystal's structure or ground state is in some doubt; see the notes after the results.", "structure": {"cell": {"a": 9.535, "b": 2.858, "c": 8.038, "beta": 91.93}, "sites": [["Cu", "4i", 0.1637, 0, 0.5691], ["Ag", "2a", 0, 0, 0], ["Ag", "4i", 0.276, 0, 0.1555], ["Ag", "4i", 0.447, 0, 0.6836]], "relaxed_in": "r²SCAN", "starting_structure": "a calculated one from the Open Quantum Materials Database"}, "values": {"mean_charges_e": {"Cu": 0.08, "Ag": -0.03}, "charges_of_unlike_sites_e": {"Ag1": 0.01, "Ag2": -0.03, "Ag3": -0.06}, "mean_basin_volumes_Å3": {"Cu": 12.5, "Ag": 16.9}}, "ground_state": {"method": "r²SCAN", "program": "our DFT code", "energy_above_hull_meV_per_atom": 64, "magnetic_order": "none"}, "notes_on_the_results": {"notes": ["The remaining notes are on the crystal's structure and ground state.", "Another structure of this formula, one from OQMD in space group I4/mmm, lies 18 meV per atom below the crystal."]}, "run_times": {"this_property": ["Our DFT code, r²SCAN single point with Bader charges (7 atoms, 800 k-points): 50 s on 4 vCPUs (Intel Xeon)."]}}